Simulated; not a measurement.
{"material": "amorphous SiO₂/largely crystalline HfO₂ with an oxide layer of 50% Ac and 50% Zr", "family": "dipole layers between amorphous silica and largely crystalline hafnia", "design": {"dopant": "Zr", "codopant": "Ac", "share": 50}, "added_cations_1e14_per_cm2": {"Ac": 3.63, "Zr": 3.63}, "method": "Learned potentials made this structure. NEP89 quenched the two films, and PET-MAD relaxed them, and then, with every mass set to 25 u, melted the middle of the stack at 5000 K, held it at 3200 K for 4.5 ps, cooled it to 1400 K in 9 ps and then to 100 K, and relaxed it. r²SCAN at 500 eV (PAW, Γ point, dipole correction) then relaxed it for up to 12 steps, towards 0.12 eV/Å. Atoms tagged 0 stayed where the potentials put them, and those tagged 2 moved as one body. The undoped stacks' and crystalline oxides' values were calculated beforehand in the DFT code, with the same PAW files. A threshold shift is the vacuum step of a blank, which is the same stack with a layer of HfO₂, less this stack's.", "check_against_measurements": "This method missed its check: for six elements, differences between mean shifts were 0.32 V off, where 0.25 was allowed and predicting no change gives 0.44. That supports a large change's direction, and not its size. The other quantities are unchecked. No measured shift was compared for Ac. No measured shift was compared for Zr.", "limits": "There is no silicon channel, gate metal or fixed charge, and the layer was put at the interface by hand. The potentials have no explicit long-range electrostatics. PET-MAD's energies favour large dipoles more than r²SCAN's do, so it probably exaggerates differences between layers. The slab's free faces can set its gap. The melt's height is fixed by an assumed volume for each oxide, which the added thickness mostly repeats.", "note": "This is one small glass. Its step scatters from glass to glass by 0.6 to 1.2 V, depending on the layer, so only the mean of many is a prediction. A state's shares are as the DFT code divides it among the atoms, and another division would give other shares.", "zero_of_the_shifts": "The blank only adds HfO₂ to HfO₂, which should shift nothing, yet its vacuum step lies 0.26 ± 0.05 V from that of the stack with no layer, for an unknown cause. So the zero of these shifts is unsure by about that much, and those from the blank were mostly more negative than the measured ones.", "threshold_shift_of_all_cells_V": {"mean": -0.488, "standard_error": 0.071, "cells": 126, "mean_from_the_stack_with_no_layer": -0.225}, "r2SCAN": {"vacuum_step_hafnia_less_silica_eV": -1.929, "slab_gap_eV": 2.96, "highest_filled_state_shares": {"O": 0.94, "Si": 0.02, "Hf": 0.01, "Ac": 0.02, "Zr": 0.0}, "lowest_empty_state_shares": {"O": 0.45, "Si": 0.0, "Hf": 0.54, "Ac": 0.0, "Zr": 0.0}, "threshold_shift_V": 0.234, "largest_force_left_eV_per_angstrom": 0.09, "dopants": {"Ac": {"effective_coordination_number": 6.2, "oxygen_bond_angstrom": 2.576, "share_of_its_oxygens_on_Si": 0.36, "share_of_its_oxygens_on_Hf": 0.71}, "Zr": {"effective_coordination_number": 4.94, "oxygen_bond_angstrom": 2.059, "share_of_its_oxygens_on_Si": 0.12, "share_of_its_oxygens_on_Hf": 0.71}}, "Si_O_Si_bridges": 44, "oxygens_on_one_Si": 8, "O_O_bonds": 0}, "structure_from_the_learned_potentials": {"cell_angstrom": [10.5, 10.5, 30.0], "elements": "O O O O O Si Si O O O O O O O Si O O Si O O O Si Si Si Si O O Si O O O Si O Si O O O O O O O Si O O O Si O Si O O Si Si O O Si O Si O O Si Si O O O Si O Si O O Si O Si O O O O Hf Hf O Hf Hf O O O O O O O O Hf O O Hf Hf O Hf O Hf Hf O O O Hf O Hf Hf O Hf O Hf O O O O Hf O Hf Hf O Hf O Hf O Hf O O O O O O O O O O O O O O O Hf Hf Hf O O O O O O Ac Zr Zr Ac Ac O O Zr Zr O Ac O O O O O O O", "tags": "0001000011000001111000010111010011111001001001101011111011010011100111102112122122111112222121222111112112221121221212221112111222121122212121121111111111111111111111", "positions_angstrom": [[8.595, 2.858, 5.429], [7.49, 2.323, 7.739], [4.572, 2.184, 8.024], [0.969, 4.727, 15.465], [8.938, 7.068, 8.681], [7.246, 3.088, 6.33], [4.482, 1.883, 6.434], [7.182, 4.684, 6.613], [8.031, 3.165, 11.863], [4.064, 0.426, 9.882], [0.291, 10.341, 8.094], [3.583, 8.041, 5.977], [9.866, 8.601, 6.388], [5.073, 6.066, 6.541], [10.054, 2.414, 6.031], [10.226, 4.76, 11.812], [2.226, 6.068, 12.117], [4.407, 1.969, 9.658], [3.253, 2.61, 10.644], [5.875, 2.416, 5.75], [7.478, 7.368, 6.579], [3.532, 6.531, 6.581], [8.811, 2.454, 8.661], [5.661, 8.048, 11.191], [6.568, 6.095, 7.116], [8.974, 3.767, 9.565], [2.064, 9.145, 10.654], [2.393, 2.011, 11.947], [2.935, 6.519, 8.102], [3.51, 5.085, 10.151], [10.207, 0.818, 5.693], [3.209, 9.513, 6.565], [2.199, 3.019, 13.215], [0.654, 8.975, 11.473], [8.689, 7.081, 16.949], [3.326, 0.746, 12.52], [8.93, 1.14, 9.58], [2.65, 5.409, 5.768], [6.499, 6.269, 8.737], [5.886, 2.386, 10.256], [4.184, 0.282, 6.189], [2.167, 3.931, 6.309], [0.992, 5.705, 9.788], [8.343, 9.506, 8.206], [10.048, 2.59, 7.641], [7.7, 6.752, 9.705], [5.603, 2.858, 12.833], [9.527, 10.202, 9.103], [8.007, 5.701, 10.881], [0.786, 3.398, 5.605], [3.796, 5.585, 11.68], [3.816, 0.29, 13.977], [9.954, 9.576, 10.53], [4.569, 8.523, 10.136], [0.765, 5.964, 11.369], [2.064, 4.099, 7.943], [3.377, 9.496, 9.737], [3.095, 9.399, 14.508], [1.741, 9.798, 5.969], [8.835, 4.343, 11.051], [8.673, 8.107, 7.412], [3.147, 9.31, 8.167], [0.161, 7.42, 11.623], [5.896, 8.926, 12.502], [6.67, 10.144, 13.248], [3.262, 2.797, 5.904], [2.335, 5.307, 9.014], [7.122, 8.027, 10.486], [7.031, 0.8, 12.082], [6.565, 2.317, 11.726], [8.08, 9.964, 13.931], [0.245, 10.005, 6.504], [3.982, 2.709, 24.504], [6.735, 2.651, 15.428], [3.706, 8.642, 18.663], [1.54, 2.709, 24.565], [0.28, 1.224, 17.12], [2.689, 4.458, 24.139], [9.19, 7.958, 22.55], [4.012, 2.574, 19.27], [0.101, 6.207, 23.04], [9.23, 9.713, 24.5], [3.188, 0.731, 19.556], [3.989, 4.73, 19.229], [3.735, 4.15, 15.573], [5.36, 9.307, 20.862], [1.882, 2.425, 17.276], [9.23, 2.712, 24.503], [6.788, 2.71, 24.558], [2.688, 0.958, 24.138], [6.469, 0.96, 22.739], [2.889, 6.912, 20.306], [7.935, 4.46, 24.132], [2.479, 5.019, 20.902], [1.54, 9.706, 24.563], [0.103, 2.71, 23.034], [9.192, 0.966, 22.547], [2.112, 2.945, 15.275], [1.363, 1.175, 20.402], [5.37, 2.942, 20.683], [2.306, 3.086, 20.405], [9.831, 9.923, 16.374], [2.689, 7.957, 24.14], [5.273, 2.003, 17.886], [3.286, 8.886, 20.577], [5.351, 6.21, 23.03], [6.465, 4.46, 22.741], [7.936, 7.959, 24.132], [10.083, 4.903, 18.395], [6.287, 4.75, 19.747], [3.942, 0.96, 22.553], [7.841, 3.302, 19.649], [6.789, 6.211, 24.556], [3.982, 9.712, 24.51], [1.04, 9.498, 15.172], [3.94, 7.964, 22.553], [6.762, 7.727, 20.402], [7.938, 0.96, 24.13], [1.217, 0.959, 22.749], [0.104, 9.708, 23.034], [0.556, 5.714, 20.889], [9.493, 4.544, 20.2], [10.33, 2.668, 20.942], [5.351, 2.71, 23.031], [9.275, 2.51, 16.96], [1.945, 6.36, 17.537], [10.444, 0.738, 19.111], [1.215, 4.461, 22.753], [1.542, 6.208, 24.571], [3.985, 6.21, 24.507], [3.543, 1.415, 15.122], [6.79, 9.711, 24.558], [1.491, 9.747, 20.992], [0.933, 1.519, 11.513], [9.186, 4.466, 22.548], [3.938, 4.464, 22.55], [9.23, 6.209, 24.512], [5.452, 6.186, 21.035], [1.217, 7.954, 22.751], [7.323, 2.622, 17.247], [5.351, 9.711, 23.035], [3.725, 6.648, 18.314], [6.639, 4.608, 17.719], [6.467, 7.961, 22.741], [0.646, 1.312, 14.994], [4.167, 4.946, 13.095], [0.591, 9.588, 12.98], [6.509, 8.672, 16.632], [2.874, 6.351, 14.781], [8.234, 9.204, 17.372], [5.444, 3.904, 14.525], [4.327, 10.307, 17.0], [9.667, 1.155, 13.021], [0.812, 7.562, 15.41], [5.437, 0.118, 14.217], [0.128, 5.969, 16.812], [6.641, 6.537, 16.662], [7.93, 5.906, 20.33], [8.129, 0.971, 20.222], [5.95, 6.86, 18.76], [5.035, 6.63, 11.615], [4.521, 6.84, 16.495], [1.885, 10.158, 16.824], [7.584, 0.627, 17.901], [6.484, 5.55, 14.963], [8.036, 8.958, 19.465]]}, "structure_after_r2SCAN": {"cell_angstrom": [10.5, 10.5, 30.0], "elements": "O O O O O Si Si O O O O O O O Si O O Si O O O Si Si Si Si O O Si O O O Si O Si O O O O O O O Si O O O Si O Si O O Si Si O O Si O Si O O Si Si O O O Si O Si O O Si O Si O O O O Hf Hf O Hf Hf O O O O O O O O Hf O O Hf Hf O Hf O Hf Hf O O O Hf O Hf Hf O Hf O Hf O O O O Hf O Hf Hf O Hf O Hf O Hf O O O O O O O O O O O O O O O Hf Hf Hf O O O O O O Ac Zr Zr Ac Ac O O Zr Zr O Ac O O O O O O O", "tags": "0001000011000001111000010111010011111001001001101011111011010011100111102112122122111112222121222111112112221121221212221112111222121122212121121111111111111111111111", "positions_angstrom": [[8.595, 2.858, 5.429], [7.49, 2.323, 7.739], [4.572, 2.184, 8.024], [0.917, 4.627, 15.353], [8.938, 7.068, 8.681], [7.246, 3.088, 6.33], [4.482, 1.883, 6.434], [7.182, 4.684, 6.613], [7.998, 3.156, 11.85], [4.174, 0.358, 9.875], [0.291, 10.341, 8.094], [3.583, 8.041, 5.977], [9.866, 8.601, 6.388], [5.073, 6.066, 6.541], [10.054, 2.414, 6.031], [10.219, 4.75, 11.79], [2.238, 6.053, 12.069], [4.43, 1.922, 9.64], [3.244, 2.542, 10.587], [5.875, 2.416, 5.75], [7.478, 7.368, 6.579], [3.532, 6.531, 6.581], [8.811, 2.454, 8.661], [5.645, 7.978, 11.179], [6.568, 6.095, 7.116], [8.946, 3.774, 9.558], [2.052, 9.136, 10.615], [2.353, 1.927, 11.859], [2.935, 6.519, 8.102], [3.51, 5.031, 10.121], [10.207, 0.818, 5.693], [3.209, 9.513, 6.565], [2.1, 2.907, 13.137], [0.652, 8.961, 11.438], [8.681, 6.964, 16.814], [3.294, 0.669, 12.432], [8.934, 1.142, 9.583], [2.65, 5.409, 5.768], [6.499, 6.269, 8.737], [5.904, 2.384, 10.208], [4.184, 0.282, 6.189], [2.167, 3.931, 6.309], [0.986, 5.709, 9.766], [8.343, 9.506, 8.206], [10.048, 2.59, 7.641], [7.699, 6.753, 9.702], [5.548, 2.714, 12.776], [9.527, 10.202, 9.103], [8.004, 5.709, 10.886], [0.786, 3.398, 5.605], [3.798, 5.52, 11.643], [3.803, 0.238, 13.885], [9.931, 9.545, 10.516], [4.514, 8.418, 10.15], [0.763, 5.952, 11.349], [2.064, 4.099, 7.943], [3.392, 9.468, 9.736], [3.099, 9.343, 14.425], [1.741, 9.798, 5.969], [8.814, 4.34, 11.047], [8.673, 8.107, 7.412], [3.147, 9.31, 8.167], [0.16, 7.406, 11.598], [5.874, 8.86, 12.487], [6.665, 10.102, 13.182], [3.262, 2.797, 5.904], [2.335, 5.307, 9.014], [7.102, 8.026, 10.467], [7.026, 0.735, 11.99], [6.561, 2.262, 11.678], [8.074, 9.938, 13.868], [0.245, 10.005, 6.504], [4.05, 2.553, 24.385], [6.737, 2.545, 15.309], [3.739, 8.498, 18.555], [1.608, 2.552, 24.446], [0.266, 1.104, 17.044], [2.758, 4.302, 24.02], [9.258, 7.801, 22.431], [4.052, 2.407, 19.205], [0.169, 6.051, 22.921], [9.298, 9.557, 24.382], [3.222, 0.564, 19.469], [4.016, 4.566, 19.143], [3.689, 4.056, 15.524], [5.427, 9.167, 20.76], [1.842, 2.318, 17.214], [9.298, 2.556, 24.384], [6.856, 2.554, 24.438], [2.757, 0.802, 24.019], [6.538, 0.804, 22.62], [2.948, 6.772, 20.226], [8.004, 4.303, 24.013], [2.532, 4.86, 20.787], [1.608, 9.55, 24.444], [0.171, 2.553, 22.915], [9.26, 0.81, 22.428], [2.066, 2.857, 15.204], [1.374, 1.016, 20.272], [5.448, 2.756, 20.596], [2.349, 2.921, 20.331], [9.828, 9.812, 16.281], [2.757, 7.8, 24.021], [5.272, 1.908, 17.782], [3.34, 8.768, 20.446], [5.419, 6.054, 22.911], [6.533, 4.304, 22.622], [8.004, 7.803, 24.013], [10.128, 4.812, 18.281], [6.34, 4.599, 19.61], [4.01, 0.804, 22.434], [7.887, 3.168, 19.503], [6.857, 6.054, 24.437], [4.05, 9.556, 24.391], [1.031, 9.422, 15.09], [4.009, 7.808, 22.434], [6.819, 7.554, 20.265], [8.007, 0.804, 24.011], [1.286, 0.803, 22.63], [0.173, 9.551, 22.915], [0.608, 5.552, 20.781], [9.542, 4.387, 20.057], [10.383, 2.531, 20.829], [5.42, 2.553, 22.912], [9.256, 2.38, 16.864], [1.988, 6.234, 17.398], [10.435, 0.576, 19.022], [1.284, 4.304, 22.634], [1.61, 6.051, 24.452], [4.053, 6.054, 24.388], [3.536, 1.369, 15.02], [6.858, 9.554, 24.439], [1.522, 9.594, 20.892], [0.923, 1.42, 11.359], [9.255, 4.31, 22.429], [4.006, 4.308, 22.431], [9.298, 6.053, 24.393], [5.517, 6.018, 20.925], [1.286, 7.798, 22.632], [7.313, 2.492, 17.122], [5.419, 9.555, 22.916], [3.736, 6.501, 18.221], [6.661, 4.48, 17.588], [6.535, 7.805, 22.622], [0.638, 1.211, 14.934], [4.129, 4.805, 13.023], [0.593, 9.568, 12.938], [6.518, 8.539, 16.475], [2.906, 6.302, 14.72], [8.229, 9.082, 17.233], [5.378, 3.764, 14.458], [4.363, 10.172, 16.861], [9.654, 1.15, 12.929], [0.808, 7.481, 15.325], [5.424, 0.082, 14.137], [0.132, 5.892, 16.673], [6.645, 6.41, 16.522], [7.982, 5.754, 20.22], [8.062, 0.812, 20.118], [5.991, 6.696, 18.655], [5.064, 6.539, 11.616], [4.551, 6.749, 16.432], [1.887, 10.061, 16.74], [7.519, 0.479, 17.775], [6.42, 5.423, 14.844], [8.05, 8.812, 19.328]]}, "run_times": ["melt and quench of 2 cells with the learned potential PET-MAD, 64 runs (166 atoms): 3,029 to 5,940 s each on 4 vCPUs (AMD EPYC, Intel Xeon).", "r²SCAN relaxation, 128 runs (166 atoms): 300 to 3,095 s each on 16 vCPUs (AMD EPYC, Intel Xeon).", "HSE06 single point, 4 runs (166 atoms): 790 to 1,558 s each on 16 vCPUs (AMD EPYC, Intel Xeon)."]}